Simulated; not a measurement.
{"formula": "Sm2(CN2)NCl", "space_group": "Cmmm", "property": "band gap", "method": {"name": "HSE06, without phonons or spin–orbit coupling", "program": "our DFT code", "known_error": "In our tests on six semiconductors with 4f electrons in the core, HSE06's gap was narrower than the measured one, mostly an edge of absorption, by 0.35 eV on average and by up to 0.6."}, "notes": ["Real 4f levels can lie within the gap, and absorb light below it.", "Coordinates of k are in the reciprocal axes of the conventional cell.", "The remaining notes are on the crystal's structure and ground state.", "Sm is calculated as trivalent, with its 4f electrons held in the core, so their moment and levels are left out. Its PAW file is pslibrary's, regenerated with an added f projector that was set by agreement with VASP.", "Sm's empty 4f level may really lie below the conduction band, and narrow the gap."], "structure": {"cell": {"a": 9.321, "b": 13.141, "c": 3.793}, "sites": [["Sm", "4g", 0.2124, 0, 0], ["Sm", "4j", 0, 0.3648, 0.5], ["C", "4e", 0.25, 0.25, 0], ["N", "4h", 0.3437, 0, 0.5], ["N", "8p", 0.1703, 0.324, 0], ["Cl", "4j", 0, 0.1229, 0.5]], "relaxed_in": "r²SCAN", "starting_structure": "a guess, made by putting other elements into another crystal's structure, and relaxing or resizing it with learned potentials"}, "values": {"band_gap_eV": 2.68, "gap_type": "indirect", "valence_top_at": "zone-boundary point k = (0, 0, 0.5)", "conduction_bottom_at": "zone-boundary point k = (0, 1, 0)", "least_direct_gap_eV": 3.48, "least_direct_gap_at": "zone-boundary point k = (0, 1, 0)"}, "ground_state": {"method": "r²SCAN", "program": "our DFT code", "energy_above_hull_meV_per_atom": 0, "band_gap_eV": 2.0, "magnetic_order_without_4f_moments": "none"}, "run_times": {"this_property": ["Our DFT code, HSE06 single point with band energies (14 atoms, 54 k-points, bands at 5 k-points): 65 s on 16 vCPUs (AMD EPYC)."]}}